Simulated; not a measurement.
{"formula": "TaMo2O6", "space_group": "P4_2nm", "property": "quasiparticle band gap", "method": {"name": "G₀W₀ from HSE06, without phonons or spin–orbit coupling, but for the values that name the coupling", "program": "VASP 6.6.1", "known_error": "We have no test on such magnets, and in our tests on 15 magnetic insulators of 3d metals, G₀W₀ from HSE06 was within 0.45 eV of the measured gap, mostly an optical one, in five of divalent manganese, and 0.8 to 1.8 eV too wide in the others, but in one more, which r²SCAN leaves nearly without a gap, it was 1.1 eV too narrow."}, "notes": ["The d orbitals of Mo are filled as in the ground state, but neither HSE06 nor G₀W₀ has a U.", "VASP gives the quasiparticle levels, in the ground state's magnetic order, and our own scripts extrapolate them in k-points and basis and interpolate them between k-points.", "The remaining notes are on the crystal's structure and ground state.", "The gap in r²SCAN+U may be too narrow, but a U on Mo or W can also open a gap in a crystal that is really a metal.", "r²SCAN+U can choose the wrong magnetic order, or give one to a crystal that really has none.", "With a U, an order of the d orbitals can distort a crystal far more than it really does."], "caution": "Some of these results are doubtful; see the notes after them.", "values": {"band_gap_eV": 1.12, "gap_type": "indirect", "valence_top_at": "R", "conduction_bottom_at": "Γ", "least_direct_gap_eV": 1.31, "least_direct_gap_at": "R", "numerical_error_eV": 0.17, "band_gap_with_spin_orbit_eV": 1.11, "band_gap_in_HSE06_eV": 1.14, "quasiparticle_weight_at_valence_top": 0.74, "quasiparticle_weight_at_conduction_bottom": 0.74}, "structure": {"cell": {"a": 4.763, "c": 9.396}, "sites": [["Ta", "2a", 0, 0, 0], ["Mo", "2a", 0, 0, 0.3331], ["Mo", "2a", 0, 0, 0.664], ["O", "4c", 0.1898, 0.1898, 0.1588], ["O", "4c", 0.2012, 0.2012, 0.8394], ["O", "4c", 0.2064, 0.2064, 0.4931]], "relaxed_in": "r²SCAN+U (U = 2.7 eV on Mo)", "starting_structure": "a calculated one from the Alexandria database"}, "ground_state": {"method": "r²SCAN+U", "program": "our DFT code", "energy_above_hull_meV_per_atom": 16, "band_gap_eV": 0.94, "band_gap_with_spin_orbit_eV": 0.93, "magnetic_order": "antiferromagnetic"}, "notes_on_the_results": {"notes": ["By their charge within the atoms' spheres, the states at the top are 59% Mo d and 19% O p, and those at the bottom 51% Mo d, 18% Ta d and 12% O p. In these runs HSE06's own gap is 1.14 eV. The electrons' permittivity ε∞, in the RPA on HSE06's orbitals, is 6.5 on the finest mesh. The quasiparticles' weights Z are 0.74 at the top and 0.74 at the bottom.", "Convergence: meshes of 4, 16 and 32 k-points, with the screening and the empty bands cut off at 100 eV, put the two edge states 1.06 eV apart. Extrapolating the mesh changes that by 0.00 eV, and extrapolating the basis by +0.06 eV. These steps are numerical, and only their sum is G₀W₀'s gap. The basis's effect was found by G₀W₀ from r²SCAN+U on a coarse mesh, with cutoffs of up to 380 eV, and carried to these states by a fit on their orbitals. The gap's numerical error is about ±0.17 eV, mostly from the basis.", "With spin–orbit coupling and the spins along c, the gap is 1.11 eV. The shifts are those of like states in PBEsol+U, at the edges' k-points and others near them in energy. They are found in a fixed potential, so any reordering of the d orbitals is left out. Self-consistent r²SCAN+U was tried first, but didn't finish, or didn't reach this state or find its like levels.", "HSE06 can hold up moments and open a false gap in a compound of a 4d or 5d metal that is really a metal, as many ruthenates and molybdates are.", "The remaining notes are on the crystal's structure and ground state.", "The crystal's relaxation began in space group P4_2/mnm with 18 atoms in the primitive cell, and didn't keep that symmetry.", "A U works against bonds between atoms of Mo or W, and favours moments in their place. In this crystal, atoms of Mo or W have moments, and their polyhedra share edges or faces. Not all such neighbours really bond. But if these do, their moments, their couplings and the gap may be false, and a form with shorter bonds may be more stable. An oxide may also seem much more stable than it is: of 36 with such moments, the U lowered the energy above the hull in 28, and by over 100 meV per atom in 11."]}, "run_times": {"this_property": ["VASP, G₀W₀@HSE06 quasiparticle energies with ground states in r²SCAN+U and HSE06 (18 atoms, 4 k-points, 560 bands, 100 eV screening cutoff, spin-polarised): 30 min on 16 vCPUs (AMD EPYC).", "VASP, G₀W₀@HSE06 quasiparticle energies with ground states in r²SCAN+U and HSE06, 2 runs (18 atoms, 576 bands, 100 eV screening cutoff, spin-polarised): 97 min (16 k-points) and 4.2 h (32 k-points) on 32 vCPUs (Intel Xeon).", "VASP, G₀W₀@r²SCAN+U quasiparticle energies with their ground state (18 atoms, 2 k-points, 560 bands, 100 eV screening cutoff, spin-polarised): 3.2 min on 16 vCPUs (AMD EPYC).", "VASP, G₀W₀@r²SCAN+U quasiparticle energies with their ground state, 2 runs (18 atoms, 2 k-points, spin-polarised): 28 min (2,112 bands, 260 eV screening cutoff) and 69 min (3,648 bands, 380 eV screening cutoff) on 32 vCPUs.", "VASP, r²SCAN+U band energies with and without spin–orbit coupling, including their ground state, with its SCF unconverged (18 atoms, 2 k-points, spin-polarised): 7.5 min on 16 vCPUs (AMD EPYC).", "VASP, PBEsol+U band energies with and without spin–orbit coupling, including ground states in r²SCAN+U and PBEsol+U (18 atoms, 2 k-points, spin-polarised): 2.4 min on 16 vCPUs (AMD EPYC).", "Together these used 248 vCPU-hours."]}}